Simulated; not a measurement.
{"subject": "a clean grain boundary", "material": "Cu (fcc)", "boundary": "Σ49 (9-14)[11-2] symmetric tilt boundary", "method": "Plane-wave PAW DFT in our DFT code, at 0 K, without vibrations or spin–orbit coupling. The cell is a periodic bicrystal of 132 atoms, with two equivalent boundaries about 12 Å apart. r²SCAN relaxed its atoms (to 0.01 eV/Å, from a shaken start in place of the program's test for saddles) and its third vector, with the other two held at r²SCAN's bulk lattice. The boundary's energy is the bicrystal's excess over the perfect crystal, on the same k-points in the plane. The work of separation is the energy to part one boundary into two faces in the same repeat, so it has no plastic work and no larger reconstruction. The faces are as the cut leaves them, and may keep part of the boundary. r²SCAN relaxed the faces on a coarser mesh, and their energy is on the bicrystal's. The values in PBEsol and RPBE are single points on r²SCAN's structures, scaled evenly to each method's own bulk volume. The bicrystal's mesh has 52 k-points, a Gaussian smearing of 0.15 eV is extrapolated to none, and the smooth cutoff's middle is 450 eV in r²SCAN, 450 eV in PBEsol and 450 eV in RPBE. The search for lower electronic states was on for these energies.", "search": "Potentials only proposed the structures. 895 trials, many with annealing, varied the grains' slide and the boundary's number of atoms, in one coincidence cell alone. Most ran on the learned potential NEP89, and the learned potential PET-MAD ranked the best. The first two searches, which were independent, ended on the same energy. r²SCAN relaxed 4 candidates, and this is the lowest that ended soundly, or the simplest within 0.003 J/m² plus 0.7% of it. The cut is the weakest that the potential found among 111 flat and wavy ones, with the two weakest compared in r²SCAN.", "lab_check": "This sort missed its lab check, of clean boundaries in metals. The median of three of our higher-energy boundaries stood for a polycrystal. The energies were measured hot, and ours are at 0 K. Works of separation are unchecked.", "our_tests": "These are of samples from all our crystals. Of 62 boundaries searched again, about three times as long and from other seeds, 4 fell by 3 to 5% in energy and no other by over 1%. In 30, grains 1.7 times as thick changed the energy by 1.3% on average (at most 6.5%), and the excess volume by 0.03 Å (10% of its mean). Relaxing 13 again, with no symmetry and the program's own tolerances and test for saddles, left 12 within 0.5%, while one grain of the other transformed. On six, VASP's r²SCAN was within 3% of our DFT code's in the work of separation, and in the energy within 4%, or 0.003 J/m² for a twin of 0.02.", "geometry": {"relation": "The upper grain is the lower one turned by 180° about the boundary's normal.", "disorientation_deg": 43.6, "lower_grain's_directions": {"x": "[11-2]", "y": "[-1 11 5]"}, "r²SCAN_lattice_constants_A": [3.576, 3.576, 3.576], "in_series": ["symmetric tilt about [11-2], at 88.8° (the tilt angle, which is 0° on (1-10))"]}, "boundary_energy_J_m2": {"r²SCAN": 1.033, "PBEsol": 1.084, "RPBE": 0.839}, "work_of_separation_J_m2": {"r²SCAN": 2.82, "PBEsol": 2.96, "RPBE": 1.96}, "agreement": "The methods agree on the sign of the boundary's energy, and span 24% of r²SCAN's value. The methods agree on the sign of the work of separation, and span 35% of r²SCAN's value.", "r²SCAN_form": {"about": "A bond joins atoms within 3.05 Å. An atom is disturbed if its nearest shells, of twelve or more atoms, lie, as a root mean square, over a tenth of the shortest bond from their places in either grain. A hole's radius is the distance from its middle to the nearest nucleus. Counts are for one boundary.", "excess_volume_A3_per_A2": 0.3, "repeat_in_coincidence_cells": 1, "repeat's_area_A2": 63.3, "the_boundary's_plane_is": "a mirror", "disturbed_atoms_per_nm2": 34.8, "net_bonds_missing_per_nm2": 12.6, "bonds_cut_in_separation_per_nm2": 56.9, "shortest_distances_A": {"bicrystal": {"Cu–Cu": 2.24}, "bulk": {"Cu–Cu": 2.53}}, "roomiest_hole's_radius_A": {"bicrystal": 2.14, "bulk": 1.79}}, "r²SCAN_sites": {"about": "The 12 most disturbed of the boundary's unlike sites, and then the bulk's.", "columns": ["element", "height_over_the_boundary_A", "in_each_repeat", "bonds", "shortest_bond_A", "mean_bond_A", "voronoi_volume_A3", "bader_charge_e"], "rows": [["Cu", 0.0, 1, 9, 2.31, 2.4, 10.9, -0.14], ["Cu", 0.0, 1, 11, 2.47, 2.55, 12.4, -0.01], ["Cu", 0.0, 1, 13, 2.57, 2.72, 13.9, 0.08], ["Cu", 0.0, 1, 11, 2.45, 2.53, 12.0, -0.02], ["Cu", 0.0, 1, 15, 2.41, 2.78, 13.9, 0.12], ["Cu", 0.0, 1, 13, 2.53, 2.68, 13.6, 0.09], ["Cu", 1.13, 2, 10, 2.27, 2.47, 11.7, -0.05], ["Cu", 1.12, 2, 10, 2.24, 2.46, 11.4, -0.05], ["Cu", 1.19, 2, 11, 2.39, 2.55, 12.1, -0.02], ["Cu", 1.25, 2, 11, 2.45, 2.56, 12.6, 0.01], ["Cu", 1.85, 2, 11, 2.45, 2.52, 12.0, 0.0], ["Cu", 1.75, 2, 11, 2.45, 2.52, 12.1, 0.01], ["Cu", "bulk", null, 12, 2.53, 2.53, 11.4, 0.0]]}, "r²SCAN_other_forms": [{"repeat_in_coincidence_cells": 1, "boundary_energy_J_m2": 1.051, "excess_volume_A3_per_A2": 0.28}, {"repeat_in_coincidence_cells": 1, "boundary_energy_J_m2": 1.076, "excess_volume_A3_per_A2": 0.3}], "r²SCAN_structure": {"about": "The relaxed bicrystal, in Cartesian Å. One boundary lies at z = 12.22, and the other at about 0.", "cell": [[4.379, 0.0, 0.0], [-1.46, 14.451, 0.0], [0.0, 0.0, 24.442]], "atoms": ["Cu 3.35 9.63 0.00", "Cu 2.64 4.20 0.00", "Cu 0.42 13.12 0.00", "Cu -0.43 7.16 0.00", "Cu 3.33 1.73 0.00", "Cu 1.20 10.71 0.00", "Cu 1.15 0.91 1.12", "Cu 1.77 6.38 1.13", "Cu 2.65 12.19 1.19", "Cu 0.46 3.31 1.25", "Cu 1.06 8.75 1.35", "Cu 1.87 14.44 1.75", "Cu -0.41 5.52 1.85", "Cu 0.34 11.23 2.08", "Cu 2.65 2.46 2.24", "Cu 3.27 7.96 2.30", "Cu -0.32 13.55 2.66", "Cu 2.53 10.27 2.80", "Cu 1.81 4.68 2.82", "Cu 0.38 1.55 3.25", "Cu 1.05 7.07 3.32", "Cu 1.85 12.66 3.51", "Cu -0.34 3.87 3.72", "Cu 0.35 9.41 3.77", "Cu 2.58 0.63 4.06", "Cu 3.27 6.20 4.20", "Cu -0.38 11.75 4.38", "Cu 1.86 2.98 4.64", "Cu 2.55 8.54 4.69", "Cu -1.09 14.16 4.95", "Cu 1.09 5.33 5.16", "Cu 1.81 10.86 5.24", "Cu 4.04 2.10 5.54", "Cu 0.36 7.66 5.66", "Cu 1.08 13.26 5.82", "Cu 3.30 4.47 6.06", "Cu -0.38 9.98 6.16", "Cu 1.84 1.19 6.40", "Cu 2.56 6.79 6.56", "Cu -1.12 12.35 6.68", "Cu 1.11 3.59 6.98", "Cu 1.83 9.12 7.06", "Cu 4.01 0.29 7.27", "Cu 0.37 5.91 7.53", "Cu 1.06 11.47 7.58", "Cu 3.30 2.70 7.84", "Cu -0.35 8.25 8.02", "Cu 0.34 13.82 8.17", "Cu 2.57 5.05 8.45", "Cu 3.26 10.59 8.50", "Cu 1.07 1.79 8.71", "Cu 1.87 7.38 8.90", "Cu 2.53 12.90 8.97", "Cu 1.10 9.77 9.41", "Cu 0.38 4.18 9.42", "Cu 3.24 0.90 9.56", "Cu -0.35 6.50 9.92", "Cu 0.27 11.99 9.98", "Cu 2.58 3.22 10.14", "Cu 3.33 8.93 10.37", "Cu 1.05 0.01 10.47", "Cu 1.86 5.70 10.87", "Cu 2.46 11.15 10.98", "Cu 0.27 2.26 11.03", "Cu 1.15 8.07 11.09", "Cu 1.77 13.54 11.10", "Cu -0.44 4.82 12.22", "Cu 0.28 10.25 12.22", "Cu 2.49 1.33 12.22", "Cu 3.35 7.29 12.22", "Cu -0.41 12.72 12.22", "Cu 1.72 3.74 12.22", "Cu 1.77 13.54 13.34", "Cu 1.15 8.07 13.36", "Cu 0.27 2.26 13.42", "Cu 2.46 11.15 13.47", "Cu 1.86 5.70 13.57", "Cu 1.05 0.01 13.97", "Cu 3.33 8.93 14.07", "Cu 2.58 3.22 14.30", "Cu 0.27 11.99 14.46", "Cu -0.35 6.50 14.52", "Cu 3.24 0.90 14.88", "Cu 0.38 4.18 15.02", "Cu 1.10 9.77 15.04", "Cu 2.53 12.90 15.47", "Cu 1.87 7.38 15.54", "Cu 1.07 1.79 15.73", "Cu 3.26 10.59 15.94", "Cu 2.57 5.05 15.99", "Cu 0.34 13.82 16.28", "Cu -0.35 8.25 16.42", "Cu 3.30 2.70 16.60", "Cu 1.06 11.47 16.86", "Cu 0.37 5.91 16.91", "Cu 4.01 0.29 17.17", "Cu 1.83 9.12 17.38", "Cu 1.11 3.59 17.46", "Cu -1.12 12.35 17.76", "Cu 2.56 6.79 17.88", "Cu 1.84 1.19 18.04", "Cu -0.38 9.98 18.28", "Cu 3.30 4.47 18.38", "Cu 1.08 13.26 18.63", "Cu 0.36 7.66 18.79", "Cu 4.04 2.10 18.90", "Cu 1.81 10.86 19.21", "Cu 1.09 5.33 19.29", "Cu -1.09 14.16 19.49", "Cu 2.55 8.54 19.75", "Cu 1.86 2.98 19.80", "Cu -0.38 11.75 20.06", "Cu 3.27 6.20 20.24", "Cu 2.58 0.63 20.39", "Cu 0.35 9.41 20.67", "Cu -0.34 3.87 20.72", "Cu 1.85 12.66 20.93", "Cu 1.05 7.07 21.12", "Cu 0.38 1.55 21.19", "Cu 1.81 4.68 21.63", "Cu 2.53 10.27 21.64", "Cu -0.32 13.55 21.78", "Cu 3.27 7.96 22.14", "Cu 2.65 2.46 22.20", "Cu 0.34 11.23 22.36", "Cu -0.41 5.52 22.59", "Cu 1.87 14.44 22.70", "Cu 1.06 8.75 23.09", "Cu 0.46 3.31 23.20", "Cu 2.65 12.19 23.25", "Cu 1.77 6.38 23.31", "Cu 1.15 0.91 23.32"]}, "run_times": ["search for the boundary's low forms, on the learned potential NEP89 (in LAMMPS) and the learned potential PET-MAD, 2 runs: 475 to 819 s each on 16 vCPUs (AMD EPYC).", "r²SCAN relaxation of the bulk, in our DFT code (1 atoms): 13 s on 16 vCPUs (AMD EPYC).", "r²SCAN relaxation of one form of the boundary, with single points of it and of the perfect crystal, in our DFT code, 4 runs (132 atoms): 340 to 523 s each on 32 vCPUs (AMD EPYC, Intel Xeon).", "r²SCAN single points of the bicrystal and the perfect crystal, in our DFT code, 3 runs (132 atoms): 955 to 1,377 s each on 32 vCPUs (AMD EPYC, Intel Xeon).", "search for the weakest cut, on the learned potential PET-MAD (132 atoms): 185 s on 16 vCPUs (AMD EPYC).", "r²SCAN relaxation and single point of the cleaved cell, in our DFT code, 2 runs (132 atoms): 1,249 to 1,696 s each on 32 vCPUs (AMD EPYC).", "PBEsol relaxation of the bulk, in our DFT code (1 atoms): 12 s on 16 vCPUs (AMD EPYC).", "PBEsol single points of the bicrystal and the perfect crystal, in our DFT code (132 atoms): 532 s on 32 vCPUs (AMD EPYC).", "PBEsol single point of the cleaved cell, in our DFT code (132 atoms): 428 s on 32 vCPUs (AMD EPYC).", "RPBE relaxation of the bulk, in our DFT code (1 atoms): 13 s on 16 vCPUs (AMD EPYC).", "RPBE single points of the bicrystal and the perfect crystal, in our DFT code (132 atoms): 497 s on 32 vCPUs (AMD EPYC).", "RPBE single point of the cleaved cell, in our DFT code (132 atoms): 759 s on 32 vCPUs (AMD EPYC)."]}